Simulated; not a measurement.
{"formula": "NiSi2", "space_group": "Fm-3m", "property": "surface energy and work function", "of": {"face": "(1 1 0)", "termination": "NiSi2, with NiSi2 at 1.90 Å beneath it as cut"}, "method": {"name": "r²SCAN on a slab", "program": "dft", "known_error": "In our r²SCAN tests, work functions were 0.2 eV too low on average and up to 0.7 (37 faces of 16 crystals), and five elements' mean surface energies within 21% of measurement; compounds' are untested."}, "notes": ["The slab has no spin, so any moment that Ni would take up at the face is left out.", "The surface stress is rough: in our test on one face of a metal, it went from 0.8 to 1.9 N/m with the mesh and the thickness.", "The cut breaks 19.5 Ni–Si (2.33 Å) bonds per nm², for the two new faces together.", "The slab is bare and stoichiometric. A learned potential (PET-OMat) chose its cut and starting positions, from which r²SCAN relaxed it. A reconstruction may have been missed, and no other thickness was tried."], "structure": {"cell": {"a": 5.384}, "sites": [["Ni", "4a", 0, 0, 0], ["Si", "8c", 0.25, 0.25, 0.25]], "relaxed_in": "r²SCAN", "starting_structure": "a measured one from the Crystallography Open Database", "slab": {"atoms": 24, "thickness_A": 15.2, "surface_cell": {"a": 3.81, "b": 5.38, "gamma": 90.0}}}, "values": {"surface_energy_J_per_m2": 1.22, "work_function_eV": 4.61, "tensile_surface_stress_averaged_over_directions_N_per_m": 3.9, "outer_atoms_move_out_from_slab_middle_A": {"Ni": -0.04, "Si": 0.01}}, "measured": ["The measured work function is 5.07 eV, on the (111) face, by photoemission, on an epitaxial film (Nishimura et al., 2006).", "A measured value depends on the face, and on how clean and flat the surface was.", "Measured on NiSi2 (Fm-3m): work function 5.03 eV."], "ground_state": {"method": "r²SCAN", "program": "dft", "energy_above_hull_meV_per_atom": 0, "magnetic_order": "none"}, "run_times": {"this_property": ["The learned potential PET-OMat, screening and relaxations of candidate slabs, 3 runs (at most 112 atoms): from 21 s (1 face) to 62 s (7 faces) on 16 vCPUs, summing to 1.8 min.", "r²SCAN relaxation in a fixed cell, 3 runs (cell with vacuum, 4 steps): from 10 s (15 atoms, 100 k-points) to 49 s (36 atoms, 49 k-points) on 16 vCPUs (AMD EPYC), summing to 87 s.", "r²SCAN single point, 4 runs: from 16 s (3 atoms, 4,725 k-points) to 36 s (6 atoms, 3,025 k-points) on 4 vCPUs, summing to 2.0 min.", "r²SCAN single point, 2 runs (cell with vacuum): 23 s (36 atoms, 121 k-points) and 40 s (24 atoms, 165 k-points) on 16 vCPUs.", "Together these used 77 vCPU-minutes.", "These runs were for 3 cuts of its faces together."]}}